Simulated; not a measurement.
{"formula": "Na3UF7", "space_group": "Cm", "property": "Bader charges", "method": {"name": "r²SCAN+U (U = 1 eV on uranium), with Bader's analysis of the density", "program": "our DFT code", "known_error": "In our tests on over 100 crystals, our DFT code's and VASP's mean charges of an element differed by 0.01 e in the median, and by about 0.3 e at most, in perchlorates, where our DFT code's match a calculation with all the electrons."}, "notes": ["A Bader charge is not an oxidation state: in a salt it's usually smaller, and in an alloy it also counts how the atoms share the space.", "Our own script averages the atoms' charges, and gives any maximum of the density on a bond between two like atoms of a non-metal or metalloid to those atoms.", "The values leave out spin–orbit coupling.", "The remaining notes are on the crystal's structure and ground state.", "The ground state's moments on uranium are the spins alone, without the orbital moments that spin–orbit coupling brings. The real moments on uranium, and their order, may be quite different, or they may vanish.", "In our tests on UO₂, CeO₂ and CeF₃, the gap in r²SCAN+U was about 1 to 3 eV too narrow (against the measured gaps in Chen and Kaltsoyannis, J. Phys. Chem. C 126, 11426, 2022; Lukens et al., Chemical Science, 2023; and Itoh et al., Journal of Luminescence, 2009).", "With spin–orbit coupling a gap in r²SCAN+U is usually too narrow, so it needn't be nearer the real one than the gap without.", "r²SCAN+U can choose the wrong magnetic order, or give one to a crystal that really has none."], "caution": "The crystal's structure or ground state is in some doubt; see the notes after the results.", "structure": {"cell": {"a": 7.677, "b": 8.149, "c": 6.431, "beta": 123.84}, "sites": [["Na", "2a", 0, 0, 0], ["Na", "4b", 0.0364, 0.2677, 0.5977], ["U", "2a", 0.49, 0, 0.0635], ["F", "2a", 0.1337, 0, 0.7652], ["F", "2a", 0.3537, 0, 0.292], ["F", "2a", 0.6638, 0, 0.8791], ["F", "4b", 0.19, 0.3159, 0.3541], ["F", "4b", 0.4044, 0.2413, 0.8597]], "relaxed_in": "r²SCAN+U (U = 1 eV on uranium)", "starting_structure": "a calculated one from the Alexandria database"}, "values": {"mean_charges_e": {"Na": 0.91, "U": 2.86, "F": -0.8}, "mean_basin_volumes_Å3": {"Na": 8.6, "U": 16.9, "F": 16.8}}, "ground_state": {"method": "r²SCAN+U", "program": "our DFT code", "energy_above_hull_meV_per_atom": 50, "magnetic_order": "ferromagnetic", "kind_of_order_is_decided_in_this_method": false}, "notes_on_the_results": {"notes": ["The basins leave out 4% of the cell, where the density is under 0.001 electrons per bohr³.", "The remaining notes are on the crystal's structure and ground state.", "The magnetic order is undecided, since the lowest states are too close to rank with confidence.", "An order of the f orbitals strains the crystal by up to 0.5% and shifts atoms by up to 0.06 Å, which is averaged out in the structure that is given."]}, "run_times": {"this_property": ["Our DFT code, r²SCAN+U single point with Bader charges (11 atoms, 288 k-points, spin-polarised): 95 s on 16 vCPUs (Intel Xeon)."]}}